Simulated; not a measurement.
{"formula": "KTlAsSe3", "space_group": "Pmmn", "property": "plasma frequency and Fermi velocity", "method": {"name": "r²SCAN+rVV10", "program": "The DFT code and BoltzTraP2 26.3.1", "known_error": "In our tests on 28 metals, its plasma frequencies missed the measured ones by 13% in the median and were mostly too high, most of all in the magnets Fe and FeSn, at 1.7 and 2.6 times the measured."}, "notes": ["BoltzTraP2 interpolated the bands from 1155 irreducible k-points. The sums over the Fermi surface are at 300 K, without spin–orbit coupling. The plasma frequency is Drude's, unscreened. All electrons are taken to have one mean free path λ, which isn't calculated. Correlations that make electrons heavier are left out."], "caution": "Some of these results are doubtful; see the notes after them.", "structure": {"origin_choice": 2, "cell": {"a": 4.455, "b": 7.365, "c": 11.168}, "sites": [["K", "2a", 0.25, 0.25, 0.1574], ["Tl", "2b", 0.25, 0.75, 0.4464], ["As", "2a", 0.25, 0.25, 0.816], ["Se", "2b", 0.25, 0.75, 0.0805], ["Se", "4e", 0.25, 0.5027, 0.6894]], "relaxed_in": "r²SCAN+rVV10", "starting_structure": "a calculated one from the Alexandria database"}, "values": {"plasma_frequency_eV": 2.56, "rms_fermi_velocity_1e5_m_per_s": 10.6, "resistivity_times_mean_free_path_1e-16_ohm_m2": 79.4, "lowest_plasma_frequency_eV": 0.21, "highest_plasma_frequency_eV": 4.42, "resistivity_times_mean_free_path_along_best_axis_1e-16_ohm_m2": 26.6, "resistivity_times_mean_free_path_along_worst_axis_1e-16_ohm_m2": null}, "ground_state": {"method": "r²SCAN+rVV10", "program": "dft", "energy_above_hull_meV_per_atom": 38, "magnetic_order": "none"}, "notes_on_the_results": {"notes": ["The plasma frequency is 4.42 eV along a, 0.28 along b and 0.21 along c, with a root mean square of 2.56. On their own k-mesh, these sums have 0.069 states per eV and atom at the Fermi level.", "The resistivity times λ is 26.6 × 10⁻¹⁶ Ω m² along a, 7000 along b and 11000 along c, with a harmonic mean of 79.4. A product of over 999 isn't given as a value, since it is only rough, and the k-mesh's noise can make it far too low.", "Its free electrons move almost only along one direction. Such a metal often opens a gap by a Peierls distortion, which needs a larger cell or less symmetry than the relaxation allows.", "The remaining notes are on the crystal's structure and ground state.", "The crystal's relaxation began in space group P2_1/m with 12 atoms in the primitive cell, and ended within 0.03 Å of the higher symmetry of space group Pmmn."]}, "run_times": {"this_property": ["r²SCAN+rVV10 single point with band energies, 7 runs (12 atoms, 126 k-points): from 16 s (bands at 413 k-points) to 55 s (bands at 1,155 k-points) on 16 vCPUs, summing to 3.5 min.", "BoltzTraP2, band interpolation and Boltzmann transport, 4 runs (12 atoms, 2 bands): from 2 s (64 irreducible k-points) to 5 s (1,155 irreducible k-points) on 4 vCPUs (AMD EPYC), summing to 12 s.", "Together these used 57 vCPU-minutes."]}}